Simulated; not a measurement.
{"formula": "LiBeP", "space_group": "P4/nmm", "property": "point defect", "of": {"defect": "Li on Be's site"}, "method": {"name": "r²SCAN supercell at one k-point, searched from several starting structures in PBEsol, corrected for its size, and set against HSE06's band edges", "program": "VASP 6.6.1, with our DFT code for the band edges and the permittivity, and pydefect 0.10.1 for the correction"}, "notes": ["Charges from +1 to −1 were calculated, in a supercell of 60 atoms whose images lie 10.1 Å apart. There, at one mean-value k-point, away from Γ, VASP relaxed seven defect structures with PBEsol, and then, with r²SCAN, the best at each charge that the defect held. A relaxation stops, often at its first step in the second functional, once it is predicted to gain under 4 meV more in the first or 8 meV in the second, and that gain is counted. One that runs out of steps may have up to 50 meV left. The size correction (after Kumagai and Oba) uses a static permittivity of 10.9 to 16.4 by axis.", "Aligned by the mean electrostatic potential, HSE06's valence-band top lies 0.30 eV below r²SCAN's, and its conduction-band bottom 0.07 eV below r²SCAN's, whose gap is 1.53 eV with the supercell's settings. Unless it is said below, a deep level stays put while those edges move, so its depth changes by that edge's shift.", "Only the nearest neighbours are listed, so longer bonds may be left out.", "The remaining notes are on the crystal's structure and ground state.", "The gap in r²SCAN is typically 20 to 30% too narrow, by our tests."], "values": {"host_band_gap_eV": 1.77, "stable_charges": [0, -1], "transition_levels": [{"charges": "0/-1", "above_valence_band_eV": 0.03, "below_conduction_band_eV": 1.74, "kind": "shallow acceptor"}], "formation_energy_with_fermi_level_at_valence_band_top_eV": {"0": 0.86, "-1": 0.88}, "formation_energy_with_fermi_level_in_mid_gap_eV": 0.0, "growth_for_these_energies": {"favours_the_defect": "most", "chemical_potentials_from_elements_at_0_K_eV": {"Li": -0.98, "Be": -0.77}, "in_equilibrium_with": ["solid Li₃P from the Materials Project", "solid LiP from the Materials Project"]}, "opposite_growth": {"chemical_potentials_from_elements_at_0_K_eV": {"Li": -1.17, "Be": 0.0}, "in_equilibrium_with": ["elemental Be", "solid Be₃P₂ (structure by analogy)"], "adds_to_formation_energy_eV": 0.96}}, "structure": {"origin_choice": 2, "cell": {"a": 3.608, "c": 6.003}, "sites": [["Li", "2c", 0.25, 0.25, 0.3535], ["Be", "2a", 0.75, 0.25, 0], ["P", "2c", 0.25, 0.25, 0.783]], "relaxed_in": "r²SCAN", "starting_structure": "a measured one from the Crystallography Open Database"}, "ground_state": {"method": "r²SCAN", "program": "our DFT code", "energy_above_hull_meV_per_atom": 0, "magnetic_order": "none"}, "notes_on_the_results": {"notes": ["The level (0/−1) is shallow: no deeper state of its hole was found by a search that began in PBEsol, and a hydrogen-like model with a calculated band mass of 0.38 free-electron masses binds it by roughly 0.025 eV.", "At a charge of −1, it has 4 P at 2.33 Å, 4 Be at 2.54 Å and 4 Li at 2.73 Å, where Be had 4 P at 2.23 Å, 4 Be at 2.55 Å and 4 Li at 2.79 Å.", "With the Fermi level less than 0.89 eV below the conduction-band bottom its energy is below zero, so it would form until it had pushed the Fermi level back."], "on_the_method": {"known_error": "This sort of defect wasn't checked systematically, but donors' levels deeper than 0.1 eV were 0.4 eV from measured ones on average, and anion vacancies' 0.6 eV; formation energies were 0.5 eV off for Schottky and Frenkel pairs, nearly all in halides, and a like calculation of neutral oxygen vacancies was 0.8 eV off."}}, "run_times": {"this_property": ["Our DFT code, r²SCAN single point (6 atoms, 128 k-points): 7 s on 4 vCPUs (Intel Xeon Platinum 8259CL).", "Our DFT code, HSE06 single point with band energies (6 atoms, 128 k-points, bands at 3 k-points): 17 s on 16 vCPUs (AMD EPYC).", "Our DFT code, r²SCAN single point with band energies (6 atoms, 216 k-points, bands at 4 k-points): 5 s on 4 vCPUs (AMD EPYC).", "Our DFT code, r²SCAN DFPT Γ-point phonons, permittivity and Born charges with their ground state (6 atoms, 192 k-points, 600-point k-mesh for the density and further k-points of its own for the field's response): 35 s on 4 vCPUs (AMD EPYC).", "pydefect, finite-size charge corrections, 6 runs: 2 s each on 4 vCPUs (AMD EPYC), summing to 12 s.", "Its runs, timed or not, include those on the perfect crystal, and any on an element, but not those behind its hull of competing phases."]}}